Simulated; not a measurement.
{"formula": "Er2Te4O11", "space_group": "C2/c", "property": "effective masses", "method": {"name": "r²SCAN without spin–orbit coupling or phonons, as the bare bands' conductivity masses, averaged over each edge's carriers at 300 K", "program": "Our DFT code and BoltzTraP2 26.3.1", "known_error": "We have no test with 4f electrons in the core, and in our tests against HSE06 with spin–orbit coupling, r²SCAN's mean masses were 8% off for the electrons of 12 semiconductors and 13% off for the holes of nine, which were mostly too light."}, "notes": ["A carrier's mass is the harmonic mean over directions.", "The distance to the next band is the least at one k-point, among the states within 0.1 eV of the edge.", "Spin–orbit coupling on its heavy atoms can change the masses markedly.", "Real 4f levels, which are left out, can lie within the gap, and then take the place of a band edge.", "Coordinates of k are in the reciprocal axes of the conventional cell.", "The remaining notes are on the crystal's structure and ground state.", "Er is calculated as trivalent, with its 4f electrons held in the core, so their moment and levels are left out. Its PAW file is pslibrary's, regenerated with an added f projector that was set by agreement with VASP.", "The gap in r²SCAN is usually too narrow, but the 4f levels that are left out, above all Pr's and Tb's, can really lie inside a wide gap, and make the real one narrower still.", "The ground state's values with spin–orbit coupling are our DFT code's without it, plus the changes that VASP finds in r²SCAN, since our DFT code can't add it with our PAW files that hold 4f electrons in the core."], "structure": {"cell": {"a": 12.316, "b": 5.091, "c": 16.062, "beta": 105.72}, "sites": [["Er", "8f", 0.1186, 0.2487, 0.0362], ["Te", "8f", 0.1215, 0.2198, 0.6977], ["Te", "8f", 0.1281, 0.2188, 0.3749], ["O", "4e", 0, 0.6512, 0.25], ["O", "8f", 0.0235, 0.0793, 0.5944], ["O", "8f", 0.07, 0.3927, 0.456], ["O", "8f", 0.1467, 0.4426, 0.1659], ["O", "8f", 0.208, 0.0469, 0.9474], ["O", "8f", 0.2462, 0.0624, 0.6256]], "relaxed_in": "r²SCAN", "starting_structure": "a measured one from the Crystallography Open Database"}, "values": {"electron_mass_mₑ": 2.4, "electron_masses_by_direction_mₑ": {"at 6° from c": 1.8, "along b": 2.2, "at 6° from the normal to the bc plane": 4.1}, "electron_density_of_states_mass_mₑ": 5.0, "effective_density_of_conduction_states_at_300_K_per_cm3": 2.8e+20, "conduction_bottom_at": "near k = (1, 0.4, 0)", "distance_to_the_next_conduction_band_eV": 0.0, "hole_mass_mₑ": 2.4, "hole_masses_by_direction_mₑ": {"at 4° from c": 1.1, "along b": 6.0, "at 4° from the normal to the bc plane": 6.6}, "hole_density_of_states_mass_mₑ": 2.9, "effective_density_of_valence_states_at_300_K_per_cm3": 1.2e+20, "valence_top_at": "Γ", "distance_to_the_next_valence_band_eV": 0.12}, "ground_state": {"method": "r²SCAN", "program": "our DFT code", "energy_above_hull_meV_per_atom": 0, "magnetic_order_without_4f_moments": "none"}, "run_times": {"this_property": ["Our DFT code, r²SCAN single point with band energies, 6 runs (34 atoms, 25 k-points): from 20 s (bands at 39 k-points) to 87 s (bands at 320 k-points) on 16 vCPUs (AMD EPYC), summing to 5.8 min.", "Our DFT code, r²SCAN single point with band energies (34 atoms, 25 k-points, bands at 1 k-point): 23 s on 4 vCPUs (AMD EPYC).", "BoltzTraP2, band interpolation and Boltzmann transport (34 atoms, 9 bands, 638 irreducible k-points): 19 s on 4 vCPUs (AMD EPYC).", "Together these used 96 vCPU-minutes."]}}